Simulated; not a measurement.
{"formula": "Cs3Cu3P2", "space_group": "R-3m", "property": "spin–orbit splittings at the band edges", "method": {"name": "r²SCAN with spin–orbit coupling", "program": "dft", "known_error": "In our tests on 11 semiconductors with no atom heavier than tellurium, r²SCAN's split-off energies were typically 5% under the measured ones (in Carrier and Wei, arXiv:cond-mat/0403409), while its gaps are usually too narrow, and its spin splittings have had only one test against measurement (Sakano et al., arXiv:1205.3005)."}, "notes": ["The bands, and so the gap, were made self-consistent with spin–orbit coupling, with no atom moved.", "The crystal has an inversion, which with time reversal keeps every level twofold, so no band's spins are split.", "Coordinates of k are in the reciprocal axes of the conventional cell.", "The remaining notes are on the crystal's structure and ground state.", "The gap in r²SCAN+rVV10 is typically 20 to 30% too narrow, by our tests."], "values": {"r²SCAN_gap_without_the_coupling_eV": 1.29, "r²SCAN_gap_with_the_coupling_eV": 1.29, "valence_top_at": "zone-boundary point k = (0, 0.5, 1)", "conduction_bottom_at": "zone-boundary point k = (0, 0, 1.5)", "valence_spin_splitting_meV": 0, "valence_spin_splitting_coefficient_α_eV_Å": 0, "conduction_spin_splitting_meV": 0, "conduction_spin_splitting_coefficient_α_eV_Å": 0}, "structure": {"cell": {"a": 6.149, "c": 20.459}, "sites": [["Cs", "3a", 0, 0, 0], ["Cs", "6c", 0, 0, 0.4082], ["Cu", "9d", 0.5, 0, 0.5], ["P", "6c", 0, 0, 0.2322]], "relaxed_in": "r²SCAN+rVV10", "starting_structure": "a calculated one, made by putting other elements into a structure from the Materials Project or the Crystallography Open Database and relaxing it with the learned potential PET-OMat"}, "ground_state": {"method": "r²SCAN+rVV10", "program": "dft", "energy_above_hull_meV_per_atom": 0, "magnetic_order": "none"}, "notes_on_the_results": {"notes": ["Without the coupling, neither edge is a threefold level that lies clear of the other bands, so no split-off energy is given."]}, "run_times": {"this_property": ["r²SCAN single point, 2 runs (8 atoms): 5 s (50 k-points) and 10 s (196 k-points) on 4 vCPUs (Intel Xeon).", "r²SCAN single point with band energies, 2 runs (8 atoms, 50 k-points): 9 s (bands at 34 k-points) and 13 s (bands at 49 k-points) on 4 vCPUs (Intel Xeon).", "r²SCAN+SOC single point with band energies (8 atoms, 50 k-points, with a search for the band edges over many further k-points): 17 s on 16 vCPUs (Intel Xeon).", "Together these used 7.0 vCPU-minutes."]}}